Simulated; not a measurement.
{"formula": "ZnAl2Se2S2", "space_group": "C2", "property": "surface energy and band edges", "of": {"face": "(1 1 -1)", "terminations": ["Se, with Al at 0.58 Å beneath it as cut", "S, with Zn at 0.61 Å beneath it as cut"]}, "method": {"name": "r²SCAN on a slab", "program": "dft"}, "notes": ["The cut breaks 3.1 Al–S (2.27 Å) and 3.1 Zn–Se (2.46 Å) bonds per nm², for the two new faces together.", "The slab's two sides differ, so its energy and stress are their means, and any pair of numbers is in the order of the terminations.", "The slab is bare and stoichiometric. A learned potential (PET-OMat) chose its cut.", "The remaining notes are on the crystal's structure and ground state.", "The gap in r²SCAN is typically 20 to 30% too narrow, by our tests."], "caution": "Some of these results are doubtful; see the notes after them.", "structure": {"cell": {"a": 7.628, "b": 10.602, "c": 5.439, "beta": 134.18}, "sites": [["Zn", "2a", 0, 0, 0], ["Al", "2a", 0, 0.4998, 0], ["Al", "2b", 0, 0.7402, 0.5], ["Se", "4c", 0.2345, 0.3641, 0.4903], ["S", "4c", 0.2372, 0.624, 0.9884]], "relaxed_in": "r²SCAN", "starting_structure": "a calculated one from the Materials Project", "slab": {"atoms": 35, "thickness_A": 24.2, "surface_cell": {"a": 5.47, "b": 6.53, "gamma": 114.2}}}, "values": {"mean_surface_energy_J_per_m2": null, "ionisation_energy_eV": null, "electron_affinity_eV": null}, "ground_state": {"method": "r²SCAN", "program": "dft", "energy_above_hull_meV_per_atom": 9, "magnetic_order": "none"}, "notes_on_the_results": {"notes": ["As cut, the slab has an electric field inside, from a polar cut or from charge that passes between its sides, and it wasn't relaxed. Another termination of this face needn't have one. Such a field tilts a slab's levels, and makes its energy depend on its thickness. So its figures are unreliable, and none is given as a value.", "The remaining notes are on the crystal's structure and ground state.", "Learned potentials relaxed some other structures of this formula and put them higher, and DFT didn't calculate them, so one may still be lower."], "on_the_method": {"known_error": "None applies, since it gives no value."}}, "run_times": {"this_property": ["The learned potential PET-OMat, first guess at the structure, which DFT may not use (7 atoms): 10 s on 4 vCPUs (Intel Xeon).", "The learned potential PET-OMat, screening and relaxations of candidate slabs, 5 runs (at most 128 atoms): from 47 s (1 face) to 4.2 min (14 faces) on 16 vCPUs (AMD EPYC), summing to 8.9 min.", "r²SCAN single point, 16 runs: from 13 s (56 atoms, 4 k-points, cell with vacuum) to 2.5 min (42 atoms, 81 k-points, cell with vacuum) on 16 vCPUs, summing to 13 min.", "r²SCAN single point, 6 runs: from 6 s (7 atoms, 80 k-points) to 20 s (14 atoms, 42 k-points) on 4 vCPUs (AMD EPYC), summing to 80 s.", "r²SCAN relaxation in a fixed cell (28 atoms, 6 k-points, cell with vacuum, 5 steps): 38 s on 4 vCPUs (AMD EPYC 9R45).", "r²SCAN single point, 2 runs: 8 s (7 atoms, 72 k-points) and 39 s (28 atoms, 8 k-points, cell with vacuum) on 4 vCPUs (AMD EPYC 9R45).", "r²SCAN relaxation in a fixed cell, 3 runs (6 k-points, cell with vacuum): from 23 s (42 atoms, 6 steps) to 89 s (84 atoms, 7 steps) on 16 vCPUs (AMD EPYC), summing to 2.5 min.", "r²SCAN single point with band energies, 2 runs (cell with vacuum): 49 s (42 atoms, 8 k-points, bands at 18 k-points) and 1.9 min (84 atoms, 6 k-points, bands at 14 k-points) on 16 vCPUs (AMD EPYC).", "r²SCAN single point with band energies, 2 runs (7 atoms, bands at 1 k-point): 6 s (48 k-points) and 7 s (32 k-points) on 4 vCPUs.", "HSE06 single point with band energies (7 atoms, 32 k-points, bands at 1 k-point): 13 s on 16 vCPUs (AMD EPYC).", "HSE06 single point, 2 runs (cell with vacuum): 60 s (28 atoms, 6 k-points) and 94 s (56 atoms, 4 k-points) on 16 vCPUs (AMD EPYC).", "Together these used 8.2 vCPU-hours.", "These runs were for 6 cuts of its faces together."]}}